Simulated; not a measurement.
{"formula": "C6H3ClF5N", "space_group": "P-1", "property": "relaxed structure and formation energy", "method": {"name": "r²SCAN+rVV10", "program": "dft", "known_error": "On molecular and organic crystals with hydrogen in our tests, none with a Hubbard U, it put 14 formation energies 0.1 eV per atom below their measured enthalpies, and made volumes 5% too small, on average. Its competing phases and elements may have used any of our builds. Put on one zero, their energies agreed within 0.13 meV per atom in nine of ten, but about one magnetic run in fifty ended in another state."}, "notes": ["The hull is built from a list of measured and predicted phases of these elements, in the same method. Most of those were relaxed by a learned potential and then loosely by DFT, which in a few left the potential's cell as it was.", "The cohesive energy is relative to free atoms, and not to free molecules.", "An organic compound can lie far above the hull and still keep, since its bonds change only over high barriers.", "The groups are judged by their atoms' distances, and leave out bonds to metals.", "A label such as C1 counts that element's sites, in the structure's order.", "The formation energy is relative to graphite, H₂ molecules, N₂ molecules, Cl₂ molecules and F₂ molecules.", "Our list of phases has no other structure of this formula, so none was compared.", "In a crystal of molecules, the gap in r²SCAN+rVV10 was typically 35 to 45% narrower than by G₀W₀ in our tests."], "structure": {"cell": {"a": 4.835, "b": 6.175, "c": 13.142, "alpha": 96.27, "beta": 95.37, "gamma": 99.16}, "sites": [["C", "2i", 0.0445, 0.2476, 0.0978], ["C", "2i", 0.0748, 0.9055, 0.7488], ["C", "2i", 0.1394, 0.8897, 0.8524], ["C", "2i", 0.1729, 0.2118, 0.3057], ["C", "2i", 0.2926, 0.3668, 0.1516], ["C", "2i", 0.356, 0.347, 0.255], ["H", "2i", 0.0882, 0.252, 0.4581], ["H", "2i", 0.2249, 0.0215, 0.4232], ["H", "2i", 0.4345, 0.2686, 0.4446], ["N", "2i", 0.2339, 0.1904, 0.4126], ["Cl", "2i", 0.2085, 0.7091, 0.4432], ["F", "2i", 0.0159, 0.7389, 0.0018], ["F", "2i", 0.2575, 0.0309, 0.7005], ["F", "2i", 0.3764, 1.0053, 0.9038], ["F", "2i", 0.4019, 0.5432, 0.695], ["F", "2i", 0.4732, 0.4939, 0.1039]], "relaxed_in": "r²SCAN+rVV10", "before_relaxation": {"source": "a measured one from the Crystallography Open Database", "space_group": "P-1", "cell": {"a": 5.142, "b": 6.257, "c": 13.042, "alpha": 95.78, "beta": 96.97, "gamma": 98.15}, "sites": [["C", "2i", 0.054, 0.2521, 0.1007], ["C", "2i", 0.0595, 0.8907, 0.7457], ["C", "2i", 0.1203, 0.8738, 0.8504], ["C", "2i", 0.1747, 0.2169, 0.3095], ["C", "2i", 0.2899, 0.3625, 0.1552], ["C", "2i", 0.3491, 0.3436, 0.2595], ["H", "2i", 0.1211, 0.2576, 0.454], ["H", "2i", 0.2191, 0.0551, 0.4276], ["H", "2i", 0.3991, 0.2603, 0.4425], ["N", "2i", 0.2342, 0.1954, 0.4189], ["Cl", "2i", 0.209, 0.7144, 0.4464], ["F", "2i", 0.004, 0.7347, 0.0016], ["F", "2i", 0.2335, 0.0109, 0.6975], ["F", "2i", 0.3505, 0.9812, 0.9025], ["F", "2i", 0.4192, 0.5537, 0.689], ["F", "2i", 0.4634, 0.4835, 0.1075]]}}, "values": {"formation_energy_eV_per_atom": -0.746, "energy_above_hull_meV_per_atom": 255, "cohesive_energy_eV_per_atom": 4.73, "band_gap_eV": 3.94, "gap_is_direct": false, "least_direct_gap_eV": 4.07, "density_g_per_cm3": 1.91, "volume_Å3_per_atom": 11.96, "magnetic_order": "none", "covalent_groups_of_non_metals_per_formula_unit": {"C6H3F5N": 1}, "dimensions_of_bonding": 0, "is_polar": false, "nearest_neighbours_Å": {"H–N": 1.04, "C–F": 1.33, "C–C": 1.38, "H–Cl": 1.97}, "neighbours": {"C1, C2, C3, C5 and C6": "1 F at 1.33 Å and 2 C at 1.38 to 1.39 Å", "C4": "2 C at 1.39 Å and 1 N at 1.43 Å", "H1 and H3": "1 N at 1.04 to 1.06 Å, facing 1 Cl at 2.05 to 2.14 Å (N–H···Cl 150 to 165°)", "H2": "1 N at 1.06 Å, facing 1 Cl at 1.97 Å (N–H···Cl 180°)", "N": "3 H (1 at 1.04 and 2 at 1.06 Å) and 1 C at 1.43 Å", "Cl": "1 H at 1.97 Å", "F1, F2, F3, F4 and F5": "1 C at 1.33 Å"}, "lowest_mixture_of_other_formulas": [{"formula": "CF4", "space_group": "C2/c", "share_of_atoms": 0.391, "formation_energy_eV_per_atom": -2.036, "structure_is_from": "the Materials Project"}, {"formula": "C", "share_of_atoms": 0.292}, {"formula": "NH4Cl", "space_group": "P-43m", "share_of_atoms": 0.281, "formation_energy_eV_per_atom": -0.706, "structure_is_from": "the Materials Project"}, {"formula": "C2Cl6", "space_group": "Pnma", "share_of_atoms": 0.021, "formation_energy_eV_per_atom": -0.301, "structure_is_from": "the Materials Project"}, {"formula": "N2", "space_group": "P4_2/mnm", "share_of_atoms": 0.016, "formation_energy_eV_per_atom": -0.047, "structure_is_from": "the Materials Project"}], "energy_above_that_mixture_meV_per_atom": 255}, "measured": ["Measured at 173 K: a = 5.142 Å, b = 6.257 Å, c = 13.042 Å, α = 95.78°, β = 96.97° and γ = 98.15° (Journal of the American Chemical Society, 2008; COD 4107673). The relaxed volume is 6.5% smaller. In the measured cell, the relaxed fractional coordinates put every atom within 0.22 Å of its measured place.", "Measured: volume 12.79 Å³/atom (173 K, diffraction)."], "notes_on_the_results": {"notes": ["DFT reaches this structure both by itself and after a learned potential has taken the relaxation's first steps. No distortion of lower symmetry was looked for, except any that an order of spins or orbitals brings, so the crystal may be unstable against one.", "Its volume ends 7% smaller than in the measured structure from which it began. The calculation leaves out thermal and zero-point expansion.", "The strongest bonds, judged by their lengths, form separate C₆H₃NF₅ groups and single Cl atoms, and the shortest contact between those is H–Cl at 1.97 Å. Between atoms other than H it is F–F at 2.71 Å.", "The relaxed crystal is itself among the listed phases, and the Materials Project or the COD lists a sample in its space group.", "No moments survive from a start with parallel spins.", "The band gap is indirect, from the zone-boundary point k = (−0.5, 0.5, 0.5) to Γ. The least direct gap lies at Γ. Here k is in the reciprocal axes of the conventional cell."]}, "run_times": {"relaxation_and_ground_state": ["The learned potential PET-MAD, first guess at the structure, which DFT may not use (32 atoms): 23 s on 4 vCPUs (AMD EPYC).", "r²SCAN+rVV10 single point, 2 runs (32 atoms, spin-polarised): 10 s (24 k-points) and 10 s (30 k-points) on 16 vCPUs (AMD EPYC).", "r²SCAN+rVV10 relaxation, 5 runs (32 atoms): from 11 s (30 k-points, 2 steps) to 28 s (24 k-points, 11 steps) on 16 vCPUs (AMD EPYC), summing to 89 s.", "r²SCAN+rVV10 single point with band energies, 2 runs (32 atoms, 30 k-points): 11 s (bands at 30 k-points) and 21 s (bands at 131 k-points) on 16 vCPUs (AMD EPYC).", "Together these used 39 vCPU-minutes."]}}